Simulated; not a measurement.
{"formula": "TiMnPd14", "space_group": "P4/mmm", "property": "plasma frequency and Fermi velocity", "method": {"name": "r²SCAN", "program": "The DFT code and BoltzTraP2 26.3.1", "known_error": "In our tests on 28 metals, its plasma frequencies missed the measured ones by 13% in the median and were mostly too high, most of all in the magnets Fe and FeSn, at 1.7 and 2.6 times the measured."}, "notes": ["BoltzTraP2 interpolated the bands from 10200 irreducible k-points. The sums over the Fermi surface are at 300 K, without spin–orbit coupling. The plasma frequency is Drude's, unscreened. All electrons are taken to have one mean free path λ, which isn't calculated. Correlations that make electrons heavier are left out.", "These are the figures of the magnetic order that is given, and can change much with that order.", "The remaining notes are on the crystal's structure and ground state.", "r²SCAN can give a metal moments that are too large, or that the real one lacks, and can choose the wrong order."], "caution": "The crystal's structure or ground state is in some doubt; see the notes after the results.", "structure": {"cell": {"a": 5.528, "c": 7.79}, "sites": [["Ti", "1a", 0, 0, 0], ["Mn", "1c", 0.5, 0.5, 0], ["Pd", "1b", 0, 0, 0.5], ["Pd", "1d", 0.5, 0.5, 0.5], ["Pd", "2e", 0, 0.5, 0.5], ["Pd", "2f", 0, 0.5, 0], ["Pd", "8r", 0.248, 0.248, 0.2437]], "relaxed_in": "r²SCAN", "starting_structure": "a calculated one from the Alexandria database"}, "values": {"plasma_frequency_eV": 4.26, "rms_fermi_velocity_1e5_m_per_s": 3.56, "resistivity_times_mean_free_path_1e-16_ohm_m2": 11.7, "lowest_plasma_frequency_eV": 3.83, "highest_plasma_frequency_eV": 4.46, "resistivity_times_mean_free_path_along_best_axis_1e-16_ohm_m2": 11.0, "resistivity_times_mean_free_path_along_worst_axis_1e-16_ohm_m2": 13.4, "spin_polarisation_of_current_percent": 2}, "ground_state": {"method": "r²SCAN", "program": "dft", "energy_above_hull_meV_per_atom": 20, "magnetic_order": "ferromagnetic", "kind_of_order_is_decided_in_this_method": false}, "notes_on_the_results": {"notes": ["The plasma frequency is 4.46 eV in the ab plane and 3.83 along c, with a root mean square of 4.26.", "The resistivity times λ is 11.0 × 10⁻¹⁶ Ω m² in the ab plane and 13.4 along c, with a harmonic mean of 11.7.", "The mean plasma frequency is 3.05 eV for the majority spin and 2.98 eV for the minority spin, which add in squares. In these sums the two spins have 0.33 and 0.48 states per eV and atom, with root-mean-square velocities of 3.99 and 3.24 × 10⁵ m/s. With one relaxation time, the current's spin polarisation is 2%, in favour of the majority spin.", "The remaining notes are on the crystal's structure and ground state.", "The magnetic order is undecided, since the lowest states are too close to rank with confidence."]}, "run_times": {"this_property": ["r²SCAN single point with band energies, 78 runs (16 atoms, 1,536 k-points, spin-polarised): from 44 s (bands at 160 k-points) to 5.5 min (bands at 261 k-points) on 16 vCPUs, summing to 2.4 h.", "BoltzTraP2, band interpolation and Boltzmann transport, 5 runs (16 atoms, 33 bands): from 8 s (40 irreducible k-points) to 31 s (1,443 irreducible k-points) on 4 vCPUs (AMD EPYC), summing to 84 s.", "BoltzTraP2, band interpolation and Boltzmann transport, 2 runs (16 atoms, 33 bands): 2.0 min (3,825 irreducible k-points) and 10 min (10,200 irreducible k-points) on 32 vCPUs (AMD EPYC).", "Together these used 45 vCPU-hours."]}}